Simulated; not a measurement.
{"formula": "Rb2MgHg3F12", "space_group": "R-3m", "property": "relaxed structure and formation energy", "method": {"name": "r²SCAN", "program": "dft", "known_error": "On oxides and halides in our tests, it missed measured formation enthalpies by 0.07 eV per atom and volumes by 1% on average. Its competing phases and elements may have used any of our builds. Put on one zero, their energies agreed within 0.13 meV per atom in nine of ten, but about one magnetic run in fifty ended in another state."}, "notes": ["The values with spin–orbit coupling rest on a further run, with no atom moved and the spins started along c. All the others leave it out.", "The hull is built from a list of measured and predicted phases of these elements, in the same method. Most of those were relaxed by a learned potential and then loosely by DFT, which in a few left the potential's cell as it was.", "The states at the Fermi level are averaged over about 0.1 eV.", "A label such as F1 counts that element's sites, in the structure's order.", "The formation energy is relative to bcc Rb, hcp Mg, solid Hg and F₂ molecules.", "Our list of phases has no other structure of this formula, so none was compared.", "Without a U, r²SCAN can turn an insulating oxide or halide with moments into a metal.", "r²SCAN can give a metal moments that are too large, or that the real one lacks, and can choose the wrong order."], "values": {"formation_energy_eV_per_atom": -2.111, "energy_above_hull_meV_per_atom": 80, "cohesive_energy_eV_per_atom": 2.95, "band_gap_eV": 0.0, "states_at_fermi_level_per_eV_per_atom": 0.28, "unenhanced_sommerfeld_coefficient_mJ_per_K2_per_mol_of_atoms": 0.66, "density_g_per_cm3": 5.02, "volume_Å3_per_atom": 18.85, "magnetic_order": "ferromagnetic", "kind_of_order_is_decided_in_this_method": true, "net_moment_μB_per_formula_unit": 2.0, "formation_energy_with_spin_orbit_eV_per_atom": -2.114, "band_gap_with_spin_orbit_eV": 0.0, "states_at_fermi_level_with_spin_orbit_per_eV_per_atom": 0.29, "dimensions_of_bonding": 3, "is_polar": false, "nearest_neighbours_Å": {"Mg–F": 1.97, "Hg–F": 2.12, "Rb–F": 3.01}, "neighbours": {"Rb": "9 F (3 at 3.01, 3 at 3.17 and 3 at 3.55 Å) [6 more F at 4.15 Å]", "Mg": "6 F at 1.97 Å [MgF₆ octahedron, angles 85 to 95°]", "Hg": "6 F (2 at 2.12 and 4 at 2.24 Å) [HgF₆ octahedron, angles 82 to 98°]", "F1": "1 Mg at 1.97 Å, 1 Hg at 2.12 Å and 1 Rb at 3.17 Å", "F2": "2 Hg at 2.24 Å (126° apart) and 2 Rb at 3.01 and 3.55 Å"}, "shortest_distances_of_other_pairs_Å": {"Mg–Hg": 3.84, "Rb–Hg": 3.95, "Hg–Hg": 3.99}, "lowest_mixture_of_other_formulas": [{"formula": "RbHgF4", "space_group": "C2/c", "share_of_atoms": 0.667, "formation_energy_eV_per_atom": -1.924, "structure_is_from": "Alexandria"}, {"formula": "HgF2", "space_group": "Fm-3m", "share_of_atoms": 0.167, "formation_energy_eV_per_atom": -1.614, "structure_is_from": "the Materials Project"}, {"formula": "MgF2", "space_group": "P4_2/mnm", "share_of_atoms": 0.167, "formation_energy_eV_per_atom": -3.835, "structure_is_from": "the Materials Project"}], "energy_above_that_mixture_meV_per_atom": 80}, "structure": {"cell": {"a": 7.988, "c": 18.421}, "sites": [["Rb", "6c", 0, 0, 0.3406], ["Mg", "3a", 0, 0, 0], ["Hg", "9d", 0.5, 0, 0.5], ["F", "18h", 0.1208, 0.8792, 0.9434], ["F", "18h", 0.1294, 0.8706, 0.2095]], "relaxed_in": "r²SCAN", "before_relaxation": {"source": "a calculated one from the Alexandria database", "space_group": "R-3m", "cell": {"a": 8.073, "c": 18.742}, "sites": [["Rb", "6c", 0, 0, 0.345], ["Mg", "3a", 0, 0, 0], ["Hg", "9d", 0.5, 0, 0.5], ["F", "18h", 0.1216, 0.8784, 0.9443], ["F", "18h", 0.132, 0.868, 0.2096]]}}, "notes_on_the_results": {"notes": ["DFT reaches this structure both by itself and after a learned potential has taken the relaxation's first steps. No distortion of lower symmetry was looked for, except any that an order of spins or orbitals brings, so the crystal may be unstable against one.", "Through its 6 F, Mg shares corners with 6 Hg. Through its 6 F, Hg shares corners with 2 Mg and 4 Hg (Hg–F–Hg 126°). That count leaves out Rb.", "Its Fermi level lies about 0.3 eV below a gap of about 2.9 eV, with 2 holes between them for every 18 atoms."]}, "run_times": {"relaxation_and_ground_state": ["The learned potential PET-MAD, first guess at the structure, which DFT may not use (18 atoms): 9 s on 4 vCPUs (Intel Xeon).", "r²SCAN single point, 3 runs (18 atoms): from 16 s (108 k-points, light settings) to 25 s (3×3×3 k-mesh, spin-polarised) on 4 vCPUs (Intel Xeon), summing to 60 s.", "r²SCAN single point, 14 runs (spin-polarised): from 5 s (18 atoms, 108 k-points, light settings) to 79 s (72 atoms, 64 k-points, light settings) on 16 vCPUs (Intel Xeon), summing to 6.2 min.", "r²SCAN relaxation, 2 runs (18 atoms, spin-polarised): 13 s (50 k-points, 5 steps) and 23 s (5×5×5 k-mesh, 7 steps) on 16 vCPUs (Intel Xeon).", "r²SCAN single point with band energies, 2 runs (18 atoms, 400 k-points, spin-polarised): 23 s (bands at 12 k-points) and 40 s (bands at 91 k-points) on 16 vCPUs (Intel Xeon).", "r²SCAN single point with density of states (18 atoms, 4×4×4 k-mesh, 8×8×8 k-mesh for the density of states, spin-polarised): 19 s on 16 vCPUs (Intel Xeon).", "r²SCAN+SOC single point with density of states (18 atoms, 4×4×4 k-mesh, 8×8×8 k-mesh for the density of states): 54 s on 16 vCPUs (Intel Xeon).", "Together these used 2.5 vCPU-hours."]}}